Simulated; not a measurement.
{"formula": "TaON", "space_group": "P2_1/c", "property": "point defect", "of": {"defect": "interstitial O"}, "method": {"name": "HSE06 supercell at one k-point, with the atoms relaxed from where r²SCAN left them after a search in PBEsol, and corrected for its size, with r²SCAN's changes of energy in a larger supercell of 192 atoms", "program": "VASP 6.6.1, with our DFT code for the band gap and the permittivities, and pydefect 0.10.1 for the correction", "known_error": "This sort of defect wasn't checked systematically, but donors' levels deeper than 0.1 eV were 0.3 eV from measured ones on average, and anion vacancies' 0.5 eV; those tests had no larger supercell and no relaxation in the hybrid."}, "notes": ["Charges from +4 to −2 were calculated, in a supercell of 96 atoms whose images lie 10.4 Å apart. There, at one mean-value k-point, away from Γ, VASP relaxed 35 defect structures with PBEsol, and then, with r²SCAN, the best at each charge that the defect held. A relaxation stops, often at its first step in the second functional, once it is predicted to gain under 4 meV more in the first or 8 meV in the second, and that gain is counted. One that runs out of steps may have up to 50 meV left. The size correction (after Kumagai and Oba) uses a static permittivity of 19 to 33 by axis.", "The remaining notes are on the crystal's structure and ground state.", "The gap in r²SCAN is typically 20 to 30% too narrow, by our tests."], "caution": "Some of these results are doubtful; see the notes after them.", "values": {"host_band_gap_eV": 3.15, "stable_charges": null, "transition_levels": [{"charges": "+4/+3", "above_valence_band_eV": 0.66, "below_conduction_band_eV": 2.49}, {"charges": "+3/+2", "above_valence_band_eV": 0.81, "below_conduction_band_eV": 2.34}, {"charges": "+2/+1", "above_valence_band_eV": 0.95, "below_conduction_band_eV": 2.2}, {"charges": "+1/-2", "above_valence_band_eV": null, "below_conduction_band_eV": null}], "capture_of_a_carrier": {"charge_before": 2, "captures": "electron", "zero_phonon_line_eV": 2.2, "relaxation_energy_eV": 0.86, "mean_phonon_energy_meV": 78, "huang_rhys_factor": 11.1, "classical_barrier_to_nonradiative_capture_eV": 0.52, "emission_peak_if_radiative_eV": 1.34, "emission_width_at_300_K_eV": 0.64}}, "structure": {"cell": {"a": 4.972, "b": 5.035, "c": 5.186, "beta": 99.64}, "sites": [["Ta", "4e", 0.207, 0.0453, 0.2839], ["O", "4e", 0.4378, 0.1742, 0.653], ["N", "4e", 0.0557, 0.744, 0.5211]], "relaxed_in": "r²SCAN", "starting_structure": "a measured one from the Crystallography Open Database"}, "ground_state": {"method": "r²SCAN", "program": "our DFT code", "energy_above_hull_meV_per_atom": 0, "magnetic_order": "none"}, "notes_on_the_results": {"notes": ["VASP then relaxed the perfect cell and seven of the defect's structures in HSE06, on the same lattice. The perfect cell's atoms moved by up to 0.01 Å, which gained 0.03 eV, and the defect's structures were given the same moves beforehand. The valence-band top is the perfect cell's highest level, moved by r²SCAN's step from its k-point to the true top. The gap of 3.15 eV is HSE06's by our DFT code on r²SCAN's structure, plus the 0.03 eV by which relaxing widened it at the cell's k-point. These values leave out spin–orbit coupling, which hardly changes the ground state's gap.", "The study in r²SCAN has these doubts. The closed shell at a charge of 0 came out unstable beside a stable open one, from whose structure it wasn't started. So a lower form or spin of it may have been missed, and its energy and levels aren't settled. That charge may be the lowest in mid-gap, so the energy there isn't settled. The hybrid started only from its structures, so a level beside a charge of 0 isn't settled here either.", "With r²SCAN, VASP also relaxed the states that are stable or nearly so in a larger supercell, of 192 atoms whose images lie 13.1 Å apart, and corrected them likewise. That changed their energies by +0.27 eV at +4, +0.14 eV at +3, +0.07 eV at +2, +0.01 eV at +1, −0.02 eV at 0, −0.01 eV at −1 and +0.02 eV at −2. HSE06 wasn't run in that cell, and its energies at those charges are given the same changes. A still larger cell might move a level by up to as much again, either way.", "As the Fermi level rises through the gap, the defect's charge seems to go from +4 to +3, then +2, then +1, then −2. (+4/+3) lies 0.66 eV above the valence-band top and 2.49 eV below the conduction-band bottom. (+3/+2) lies 0.81 eV above the valence-band top and 2.34 eV below the conduction-band bottom. (+2/+1) lies 0.95 eV above the valence-band top and 2.20 eV below the conduction-band bottom. (+1/−2) isn't settled, and came out 2.07 eV above the valence-band top and 1.08 eV below the conduction-band bottom. It takes more than one electron at once (negative U), and there the charge 0 lies 0.42 eV higher and −1 lies 1.00 eV higher.", "Counting from the valence-band top, the study from r²SCAN's energies, in HSE06's gap of 3.12 eV on r²SCAN's structure, has (+4/+3) at 0.67 eV; (+3/+2) at 0.83 eV; (+2/+1) at 0.97 eV; (+1/−2) at 1.97 eV. Not all of that study's levels are settled.", "At a charge of −2, it has 3 Ta at 2.07 to 2.16 Å, 3 O at 2.22 to 2.41 Å and 1 N at 2.53 Å, and one O atom has moved 0.8 Å away from it. At a charge of +1, with one unpaired electron and 58% of the atoms' spin on one N, it has 4 Ta at 2.10 to 2.32 Å and 3 N at 2.20 to 2.56 Å, and one N atom has moved 2.0 Å away from it. At a charge of +2, it has 3 N at 2.13 to 2.58 Å, 4 Ta at 2.17 to 2.28 Å and 1 O at 2.52 Å, and one N atom has moved 2.1 Å away from it. At a charge of +3, with one unpaired electron and 63% of the atoms' spin on two N, it has 4 Ta at 2.17 to 2.30 Å, 5 N at 2.29 to 2.63 Å and 1 O at 2.51 Å, and one N atom has moved 2.3 Å away from it. At a charge of +4, it has 4 Ta at 2.13 to 2.36 Å, 1 N at 2.34 Å and 1 O at 2.50 Å, and one N atom has moved 2.4 Å away from it.", "At a charge of 0 it can rearrange, but the best such structure that was found misses being stable by 0.42 eV where it comes nearest: it has 1 N at 1.42 Å.", "The defect's own relaxation in HSE06 gained 0.12 eV at +4, 0.12 eV at +3, 0.06 eV at +2, 0.03 eV at +1, 0.02 eV at 0, 0.03 eV at −1 and 0.01 eV at −2.", "At a charge of +2 the defect can capture an electron from the conduction-band bottom, which frees 2.20 eV. The atoms then move, by 2.5 amu^½ Å in mass-weighted distance, and give 0.86 eV to phonons, so the emission peaks at 1.34 eV. Of that relaxation, 0.15 eV is the correction for the cell's size, mostly for the ions' polarisation beyond it. The motion and its forces are only those within the cell. By the forces that set off that motion, the phonons' mean energy is 78 meV, and so the Huang–Rhys factor is 11. That makes the band 0.61 eV wide at half its height in the cold, and 0.64 eV at 300 K. The two states' parabolas cross 0.52 eV up, which is the classical barrier to capture without light. Any error in HSE06's gap passes into these energies. Stiff modes rule the phonons' mean energy, so the Huang–Rhys factor is a lower bound. In our one test, HSE06 put the emission of C in GaN 0.6 eV too low.", "Each charge's spin was chosen at a k-point that splits degenerate levels, and in PBEsol unless another came close there, so a higher one may be the true one. Only its likeliest places were calculated, so a lower one may have been missed. At a charge of +1, +2, +3 and +4 it has pushed one N so far that it may have taken that atom's site, and left that atom as the interstitial. The two may then cost less apart. Only the nearest neighbours are listed, so longer bonds may be left out.", "The charges +3 and +2 are stable by 0.08 eV at most, which is within this method's error, so they may not all be stable. In such a compound of Ta, HSE06's gap may be too wide as well as too narrow, and the levels' depths err with it.", "The remaining notes are on the crystal's structure and ground state.", "Only estimates put some other structures of this formula higher, so one may still be lower. They rest partly on a stored DFT result in ABINIT's r²SCAN, shifted by a fit to the scale of our DFT code's r²SCAN, and partly on a structure that a learned potential relaxed, and DFT didn't."]}, "run_times": {"this_property": ["Our DFT code, r²SCAN single point (12 atoms, 80 k-points): 8 s on 4 vCPUs (AMD EPYC).", "Our DFT code, HSE06 single point with band energies (12 atoms, 80 k-points, bands at 5 k-points): 49 s on 16 vCPUs (AMD EPYC).", "Our DFT code, r²SCAN single point with band energies (12 atoms, 160 k-points, bands at 4 k-points): 14 s on 4 vCPUs (AMD EPYC).", "Our DFT code, r²SCAN DFPT Γ-point phonons, permittivity and Born charges with their ground state (12 atoms, 120 k-points, further k-points of its own for the field's response): 18 s on 16 vCPUs (AMD EPYC).", "pydefect, finite-size charge corrections, 47 runs: 2 to 4 s each on 4 vCPUs, summing to 2.2 min.", "Its runs, timed or not, include those on the perfect crystal, and the semilocal search for the defect's structures."]}}